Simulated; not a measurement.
{"formula": "SrCaGaAl", "space_group": "Amm2", "property": "orbital make-up of the electronic states", "method": {"name": "r²SCAN, with Löwdin's projections of the states", "program": "our DFT code", "known_error": "In our tests on 61 crystals, our DFT code and VASP agreed within 0.05 eV on a centre and 1 point on a share nine times in ten, but another choice of orbitals often changes a share by 10 to 60% of itself, and typically moves a centre by 0.1 eV, or by 0.3 for an early metal's d and 0.7 for a metal's p."}, "notes": ["Our DFT code projects the states on free atoms' orbitals, made orthogonal by Löwdin's method, and our own script averages over energy, so counts and shares are approximate.", "A shell's centre is the mean energy of the middle 80% of its filled states, over all its element's atoms, and its marks are the means around their 10% and 90% points. Its count includes its share of the bonds, so a formally empty shell has one too.", "Energies are from the Fermi level, and states are counted down to −17 eV. A shell may have gaps between its marks, so its centre is a mean and needn't be a level. Weight in a distant band can pull a mark far out, and the centre too.", "Densities of states are of both spins, and are converged to about 5%, except beside narrow peaks and in dips. Those at the Fermi level are averaged over about 0.1 eV, so beside a steep edge they take in its tail.", "The rest of the states lies in shells that aren't named, such as most elements' outer s, or in no orbital, as between the atoms. Most metals' empty p shells aren't projected on, so their neighbours' counts and shares take in part of that weight.", "The empty d shells of Sr and Ca are projected on for the shares, and not for the counts.", "The d shells of Sr and Ca are wide enough to take in part of the neighbours' states, so their weight at the Fermi level can be too high."], "structure": {"cell": {"a": 4.388, "b": 4.672, "c": 11.759}, "sites": [["Sr", "2a", 0, 0, 0], ["Ca", "2b", 0.5, 0, 0.2821], ["Ga", "2b", 0.5, 0, 0.5898], ["Al", "2a", 0, 0, 0.7054]], "relaxed_in": "r²SCAN", "starting_structure": "a calculated one from the Alexandria database"}, "values": {"filled_shells": {"Ga 4s": {"electrons_per_atom": 1.4, "centre_eV": -5.97, "lower_mark_eV": -7.4, "upper_mark_eV": -2.6}, "Ga 4p": {"electrons_per_atom": 3.0, "centre_eV": -1.48, "lower_mark_eV": -4.2, "upper_mark_eV": -0.2}, "Al 3p": {"electrons_per_atom": 2.8, "centre_eV": -1.52, "lower_mark_eV": -5.2, "upper_mark_eV": -0.2}}, "states_at_the_fermi_level_per_eV_per_atom": 0.61, "mean_states_per_eV_per_atom_in_ranges_from_the_fermi_level": {"−1.5 to 0 eV": 0.71, "−0.3 to 0 eV": 0.86, "0 to 0.3 eV": 0.57, "0 to 1.5 eV": 0.56}, "shares_at_the_fermi_level_percent": {"Ga 4p": 28, "Al 3p": 27, "Sr 4d": 19, "Ca 3d": 17, "Ga 4s": 1, "the rest": 8}, "states_at_the_fermi_level_per_eV_per_atom_of_its_element": {"Sr 4d": 0.46, "Ca 3d": 0.43, "Ga 4s": 0.014, "Ga 4p": 0.68, "Al 3p": 0.67}}, "ground_state": {"method": "r²SCAN", "program": "our DFT code", "energy_above_hull_meV_per_atom": 41, "magnetic_order": "none"}, "notes_on_the_results": {"notes": ["Within 1.5 eV of the Fermi level the density of states, per eV and atom and averaged over about 0.1 eV, is highest (1.07) at −0.30 eV. It stays above half of that from −0.83 to +0.28 eV. Within 1.5 eV of the Fermi level it is lowest (0.43) at +0.65 eV."]}, "run_times": {"this_property": ["Our DFT code, r²SCAN single point with density of states, 2 runs (4 atoms, 8×8×8 k-mesh, 15×15×15 k-mesh for the density of states): 25 to 26 s each on 16 vCPUs.", "Of these, the runs added for the analysis of the shells (methods run: r²SCAN) used 6.9 vCPU-minutes.", "Of these, the runs added for the analysis of the Fermi level (methods run: r²SCAN) used 6.7 vCPU-minutes.", "A calculation may also rest on runs that weren't added for it."]}}